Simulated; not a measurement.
{"formula": "Tb4OsCl4", "space_group": "C2/c", "property": "electric field gradients and quadrupole couplings", "method": {"name": "r²SCAN+rVV10", "program": "our DFT code", "known_error": "These runs use's own PAW data, which differ from the ground state's."}, "notes": ["The gradients are for atoms at rest. Vzz is the tensor's principal value of largest size. A coupling is the size of eQVzz/h, for the isotope's tabulated quadrupole moment Q (Stone, IAEA, INDC(NDS)-0833, 2021). A site's number counts its element's sites in the structure's order.", "Spin–orbit coupling is left out, which can move the gradients at and beside Os. In our tests it moved some heavy elements' by next to nothing, and Bi's in Bi₂Se₃ by over half.", "We haven't compared a gradient at Os with measurement, so the known error doesn't cover it.", "Any hyperfine field from the 4f moments of Tb is left out.", "The remaining notes are on the crystal's structure and ground state.", "Tb is calculated as trivalent, with its 4f electrons held in the core, so their moment and levels are left out. Its PAW file is pslibrary's, regenerated with an added f projector that was set by agreement with VASP.", "With spin–orbit coupling a gap in r²SCAN+rVV10 is usually too narrow, so it needn't be nearer the real one than the gap without.", "The ground state's values with spin–orbit coupling are our DFT code's without it, plus the changes that VASP finds in r²SCAN, since our DFT code can't add it with our PAW files that hold 4f electrons in the core."], "caution": "The crystal's structure or ground state is in some doubt; see the notes after the results.", "values": {"sites": {"Tb1": {"Vzz_1e21_V_per_m2": null}, "Tb2": {"Vzz_1e21_V_per_m2": null}, "Os": {"Vzz_1e21_V_per_m2": 16.4, "asymmetry": 0.1, "Vzz_axis": "along c", "isotope": "189Os", "quadrupole_coupling_size_MHz": 341, "highest_NQR_line_MHz": 171}, "Cl1": {"Vzz_1e21_V_per_m2": 3.39, "asymmetry": 0.54, "isotope": "35Cl", "quadrupole_coupling_size_MHz": 6.69, "highest_NQR_line_MHz": 3.5}, "Cl2": {"Vzz_1e21_V_per_m2": 2.85, "asymmetry": 0.66, "isotope": "35Cl", "quadrupole_coupling_size_MHz": 5.62, "highest_NQR_line_MHz": 3.01}}}, "structure": {"cell": {"a": 12.125, "b": 11.947, "c": 6.471, "beta": 90.32}, "sites": [["Tb", "8f", 0.0772, 0.1838, 0.4877], ["Tb", "8f", 0.1815, 0.0775, 0.0074], ["Os", "4e", 0, 0.9934, 0.25], ["Cl", "8f", 0.1193, 0.3024, 0.0949], ["Cl", "8f", 0.1979, 0.3848, 0.5954]], "relaxed_in": "r²SCAN+rVV10", "starting_structure": "a guess, made by putting other elements into another crystal's structure, and relaxing or resizing it with learned potentials"}, "ground_state": {"method": "r²SCAN+rVV10", "program": "our DFT code", "energy_above_hull_meV_per_atom": 0, "magnetic_order_without_4f_moments": "none"}, "notes_on_the_results": {"notes": ["In 10²¹ V/m², Vzz comes out as +15.5 (asymmetry 0.51) at Tb1 and +13.1 (asymmetry 0.49) at Tb2. That isn't given as a value, since the 4f electrons are frozen as a round shell, which leaves out their own gradient.", "By Löwdin's projections in our DFT code, Os's d orbitals hold 6.94 electrons, and dxy + dx²−y² − (dxz + dyz)/2 − dz² is +0.01, with z along the axis of Vzz. These counts move charge from anions to cations, so they compare only between sites with like neighbours, and to about 0.03 electron. A positive imbalance makes Vzz more positive, but uneven p orbitals, which aren't counted, often outweigh it.", "The remaining notes are on the crystal's structure and ground state.", "The ground state's band edges weren't searched for again with spin–orbit coupling, so its gap with that may be too wide.", "At its size, the gap in r²SCAN+rVV10 is typically 20 to 40% too narrow, by our tests, and can be under half the real one."]}, "run_times": {"this_property": ["Our DFT code, r²SCAN+rVV10 single point with electric field gradients (18 atoms, 90 k-points): 54 s on 4 vCPUs (Intel Xeon).", "Our DFT code, r²SCAN+rVV10 single point (18 atoms, 90 k-points): 30 s on 16 vCPUs (Intel Xeon).", "Together these used 12 vCPU-minutes."]}}